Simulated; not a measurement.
{"defect": "a regular In atom, as a place where a carrier may trap itself", "place": "3.1 Å into the amorphous In₃GaZn₂O₈ from interface 1, amorphous In₃GaZn₂O₈ under amorphous HfO₂", "stack": "amorphous HfO₂ on amorphous In₃GaZn₂O₈", "series": ["regular sites of one stack as traps, in a stack of amorphous HfO₂ on amorphous In₃GaZn₂O₈"], "model": "The clean cell has 260 atoms and is 11.0 × 11.0 Å in the plane. It repeats 14 Å of amorphous In₃GaZn₂O₈ and 12 Å of amorphous HfO₂, with no vacuum. The periodic stack has 14 Å of amorphous In₃GaZn₂O₈ and 12 Å of amorphous HfO₂, with two abrupt interfaces and no hydrogen. Both glasses were melted and quenched together, with walls to keep their cations from mixing, on the learned potential NEP89, and then annealed on the learned potential PET-MAD, while a restraint kept the layers from polarising along the normal. This one was chosen from 8 that r²SCAN relaxed, by their energies, gaps, built-in fields and odd coordinations. It was quenched as InGaZnO₄, and In then replaced half of the Ga, evenly in depth and on the sites with more neighbours. r²SCAN aged it by keeping whichever of 812 local disturbances lowered it, and relaxed its atoms and its period at a fixed area. The glass rearranged on that replacement, with atoms moving by up to 2.3 Å, so a site may have other neighbours than in the InGaZnO₄ stack. The disorder of so small a cell leaves a built-in field of about 0.4 V/nm in the amorphous In₃GaZn₂O₈, in r²SCAN. It is one model of many possible local structures.", "method": "Plane-wave PAW DFT in our DFT code, with waves that fade out about a cutoff of 510 eV and end at 561, the one k-point (¼, ¼, ¼) and 0.01 eV of Gaussian smearing. The meta-GGA r²SCAN and the screened hybrid HSE06 each relaxed all the atoms, at a fixed lattice. The learned potential PET-MAD, which knows no charge, relaxed 32 starts near this site and proposed 4 forms. Rough neutral single points, and then the relaxed states' orbitals, suggested which charges could be stable with the Fermi level between about -0.3 and 2.5 eV on HSE06's scale below. No charge past ±4 was tried, nor past ±2 in a cell that differs from the clean one only by an O atom or an added H. r²SCAN relaxed the likeliest forms, and some that were built by rule, with the charge 0 or −1. In each charge that it held, it also relaxed any new form among the lowest two that another learned potential found from those forms and 32 or more distortions. That search had two rounds, whose starts and forms are counted together, repeats included. The second had more and other distortions, and handed up to twice as many forms to r²SCAN. HSE06 relaxed the lowest of them and further starts, with the charge 0 or −1. Each charge's lowest state was then solved again, in every functional, with a free spin and a search for lower electronic states. A charge counts only if it stays at the defect. Its periodic images are removed by this study's own solution of Komsa and Pasquarello's model, with a Gaussian charge and a fitted dipole between layers of calculated permittivity, lined up at the far atoms. As a check, HSE06 relaxed each state again in a cell of twice the area, without that search. A layer's band edges are calculated apart, in the same functional on a k-mesh, and lined up by the potential at its inner atoms. They are the bulk material's, and lack a thin layer's confinement, though a monolayer's are those of the lone sheet. A crystal's have r²SCAN's shift from spin–orbit coupling, which nothing else has, and a glass's lie in the tails of its bands. No energy has vibrations or temperature.", "known_errors": "Against 10 measured levels of dangling bonds at Si and SiC under SiO₂, HSE06 was 0.58 eV off on average (28% of the gap). That failed our check, as it did no better between like cases than predicting no change. On Si its +1/0 levels were on average 0.31 eV too low (28%), and its 0/−1 levels 0.13 eV too high (12%). On SiC those of a C adatom over a second-layer C, which may not be the measured centre, were 2.01 eV too high (62%). Against 46 measured levels of main-group defects in bulk crystals, placed in the middle of such stacks' channels, HSE06 gave a value for 43, and was 0.13 eV off on average (7% of the gap). That missed our marks, but beat predicting no change between like cases. Against 24 measured levels of transition metals placed likewise, HSE06 was 0.18 eV off on average (13% of the gap). That passed our check. Against 9 measured levels in insulators, which are less surely assigned, HSE06 gave a value for 7, and was 0.54 eV off on average (8% of the insulator's calculated gap), mostly too low. That missed our marks, but beat predicting no change between like cases. Against 36 measured valence offsets at insulators, HSE06 was 0.73 eV off on average (36% of their size), mostly too low. That missed our marks, but beat predicting no change between like cases. HSE06's isotropic hyperfine couplings were a median of 22% from 9 measured ones. That missed our marks, but beat predicting no change between like cases. A 4×4 k-mesh moved r²SCAN's formation energies of seven defects by up to 0.03 eV (about 1%) in a stack on Si that is 12 Å wide, and a Si vacancy's by 0.18 eV (about 5%) in one of 11 Å. The search for forms had one round unless the method says two, and it can miss a lower one, above all in a glass. After one round, a harder search put some charge over 0.1 eV lower in r²SCAN in 18 of 70 random defects, by 0.55 eV on average (19% of those formation energies) and up to 1.3. After two, a third round did so in 8 of 50 others, by 0.47 eV on average (23% of those formation energies) and up to 1.0. A state with fewer than two unpaired electrons had our DFT code's light search for lower electronic states, and its standard one lowered none of 180 such states. In 139 defects, VASP's r²SCAN levels on the same structures differed by 0.02 eV on average (0.8% of the first layer's HSE06 gap).", "notes": ["The clean stack has this site as it stands, so the formation energies are only those of charging or reshaping it.", "None of the other charges that were tried gave HSE06 a deep level in that range. This cell can't show a shallow level."], "conventions": "Edges, levels and orbitals count from each functional's own valence edge of amorphous In₃GaZn₂O₈, where that layer comes nearest to the defect. A formation energy has the Fermi level there. Atoms keep their numbers in the clean stack. The near atoms' places count from the defect's centre, with z across the layers. Each is at its periodic image nearest that, so a bond may cross the cell's edge. An IAO charge is an atom's charge in our DFT code's intrinsic atomic orbitals.", "the_site_in_the_clean_stack_in_HSE06": {"atoms": [{"atom": "In5", "bonds_angstrom": ["O 2.017", "O 2.087", "O 2.123", "O 2.199", "O 2.416"], "iao_charge": 1.2}]}, "band_edges_eV": {"HSE06": {"amorphous In₃GaZn₂O₈": {"valence": 0.0, "conduction": 2.26}, "amorphous HfO₂": {"valence": -0.29, "conduction": 5.27}}, "HISS": {"amorphous In₃GaZn₂O₈": {"valence": 0.0, "conduction": 3.19}, "amorphous HfO₂": {"valence": -0.33, "conduction": 6.02}}, "TASK": {"amorphous In₃GaZn₂O₈": {"valence": 0.0, "conduction": 2.07}, "amorphous HfO₂": {"valence": -0.46, "conduction": 4.86}}, "r²SCAN": {"amorphous In₃GaZn₂O₈": {"valence": 0.0, "conduction": 1.18}, "amorphous HfO₂": {"valence": -0.39, "conduction": 4.06}}}, "lowest held charges as the Fermi level rises through the gap of amorphous In₃GaZn₂O₈": {"HSE06": ["0"], "HISS": ["0"], "TASK": ["0"], "r²SCAN": ["0"]}, "charge_states": [{"charge": "0", "formation_energy_eV": {"HSE06": 0.0, "HISS": 0.0, "r²SCAN": 0.0}, "in_HSE06": {"net_spin_moment_mu_B": 0, "atoms": [{"atom": "In5", "bonds_angstrom": {"O250": 2.017, "O249": 2.086, "O105": 2.123, "O191": 2.199, "O195": 2.419}, "iao_charge": 1.2, "iao_charge_in_the_clean_stack": 1.2}], "largest_move_of_a_host_atom_angstrom": {"within 5 Å": 0.0, "beyond": 0.0}, "included_correction_for_periodic_images_eV": 0.0, "near_atoms_angstrom": {"In5": [0.0, 0.0, 0.0], "O250": [-0.2, 1.97, 0.4], "O249": [-1.11, -1.52, -0.89], "O105": [1.49, -0.76, -1.31], "O191": [1.63, -0.43, 1.41], "O195": [-1.18, -0.58, 2.03], "O218": [-2.45, 0.86, -0.42], "In2": [-1.74, -2.4, 0.97], "In15": [-2.45, 1.14, 1.65], "In3": [0.53, -2.71, -1.59], "O260": [-0.96, 0.93, -2.89], "Zn42": [-2.3, -0.46, -2.16], "Ga11": [1.2, -2.08, 2.14], "In26": [3.23, -0.13, -0.15], "In9": [-1.16, 2.6, -1.61], "O78": [0.27, -3.11, 0.98], "Ga19": [1.39, 2.95, 0.4]}}, "change of HSE06's formation energy in a cell of twice the area, eV": 0.0}], "charges_tried_and_not_held": {"HSE06": {"−1": "an electron lay in the stack's own empty states, wholly or in part"}, "r²SCAN": {"−1": "an electron lay in the stack's own empty states, wholly or in part"}}, "run_times": ["r²SCAN relaxation in our DFT code, 4 runs (260 atoms): 129 to 402 s each on 16 vCPUs (AMD EPYC).", "search of the defect's forms with the learned potential PET-MAD, 2 runs (260 atoms): 148 to 203 s each on 16 vCPUs (AMD EPYC).", "r²SCAN single point with a search for lower states in our DFT code, 2 runs (260 atoms): 209 to 326 s each on 32 vCPUs (AMD EPYC, AMD EPYC 9755).", "r²SCAN rough single points on the proposed forms in our DFT code, 2 runs (260 atoms): 98 to 100 s each on 16 vCPUs (AMD EPYC).", "relaxations with a learned potential, and not DFT, 2 runs (260 atoms): 8 to 12 s each on one shared H100.", "HSE06 relaxation in our DFT code (260 atoms): 35 s on one H200.", "HSE06 single point with a search for lower states in our DFT code (260 atoms): 1,199 s on 32 vCPUs (AMD EPYC).", "HSE06 relaxation in our DFT code, 2 runs (260 atoms): 410 to 862 s each on 32 vCPUs (AMD EPYC).", "HSE06 single point with a search for lower states in our DFT code (260 atoms): 65 s on one H100.", "HISS single point with a search for lower states in our DFT code (260 atoms): 83 s on one H100.", "HISS single point with a search for lower states in our DFT code (260 atoms): 1,479 s on 32 vCPUs (AMD EPYC).", "TASK single point with a search for lower states in our DFT code (260 atoms): 25 s on one H100.", "TASK single point with a search for lower states in our DFT code (260 atoms): 177 s on 32 vCPUs (AMD EPYC).", "HSE06 relaxation in our DFT code, 2 runs (520 atoms): 40 to 41 s each on one H100."]}